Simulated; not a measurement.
{"material": "amorphous Hf₀.₅Y₀.₅O₁.₅N₀.₁₇ on 4H-SiC", "family": "amorphous insulators on GaN and silicon carbide", "design": {"channel": "4H-SiC", "host": "Y", "guest": "Hf", "share": 0.5, "nitrogen": 0.1}, "what": "one periodic stack of amorphous Hf₀.₅Y₀.₅O₁.₅N₀.₁₇ and 4H-SiC(0001), with two interfaces", "formula": "Hf17Y17C120H24N7O61Si120", "method": "Quenched from the melt with the learned potential PET-MAD, and partly relaxed in r²SCAN with the channel's inner planes held. The barriers use this stack's line-up, HSE06 edges for the channel, and dielectric-dependent PBE0 edges for the vibrating glass. The channel is two mirrored halves, whose backs are capped with hydrogen and face each other across a gap.", "check_against_measurements": {"summary": "Barriers for holes were compared with 18 photoemission values from three groups, mostly of simple oxides on GaN. A change of insulator within one group's values was 0.63 eV off, against 1.03 eV for predicting no change, but among the metal oxides alone it was hardly better than predicting no change. Barriers for electrons failed the same check (1.6 eV off, no better than no change), and oxynitrides, the interface's own dipole and the other properties are unchecked.", "properties": {"barrier for holes": {"bar": "missed, with an error in a change of 0.63 eV, where 0.5 was allowed and predicting no change gives 1.03", "least_change_taken_as_resolved": "0.65 eV"}}, "failed": {"barrier for electrons": "an error in a change of 1.63 eV, against a bar of 0.50 and 1.60 for predicting no change"}}, "known_limit": "Against 12 measured cases on GaN and SiC, ten of this method's conduction edges were within about 0.8 eV, as often high as low. MgO's was about 3 eV too low, and that of an oxide of Al and Ti 1.5 eV too high. So a change in the barrier for electrons between insulators was no better than predicting none.", "caveats": ["By our own rule, a cell is partly crystallised if its cations' strongest Bragg peak is over half a perfect crystal's. Glassy ones have 0.15 to 0.4 of it, and some lie between.", "The hybrid's gaps of these glasses can miss those of real films by about 2 eV either way. Silica's is 9.9 eV against a measured 8.9 (Afanas'ev and Stesmans, 2000), and MgO's barriers on GaN are 2.3 eV for holes and 0.1 for electrons, against a measured 1.2 and 2.8 (Supardan and colleagues, 2019)."], "against_photoemission": "This very pair wasn't compared. In the check's Al₂Hf₂O₇ on 4H-SiC, the insulator's conduction edge over the channel's valence edge is 0.24 eV below one group's measured value, and the barrier for holes is 1.01 eV above one group's measured value. In the check's HfO₂ on 4H-SiC, the insulator's conduction edge over the channel's valence edge is 0.23 eV above one group's measured value, and the barrier for holes is 0.57 eV above one group's measured value. Nitrogen moves the valence edge, and this design may miss by another amount.", "quench_ps": 13.8, "partly_crystallised": false, "strongest_bragg_peak_of_the_cations": 0.437, "barriers_ev": {"electrons": 0.469, "holes": 1.379}, "r2scan_gap_at_one_k_point_ev": 2.72, "largest_force_left_ev_angstrom": 0.647, "structure_from_learned_potential": {"lattice_angstrom": [[9.228, 5.328, 0.0], [-9.228, 5.328, 0.0], [0.0, 0.0, 43.835]], "sites_fractional": [["Si", 0.9972, 0.5008, 0.6246], ["Si", 0.1673, 0.836, 0.6289], ["Si", 0.0017, 0.0031, 0.6243], ["Si", 0.1662, 0.3352, 0.6253], ["Si", 0.3305, 0.6629, 0.6271], ["Si", 0.3305, 0.1699, 0.6251], ["Si", 0.5002, 0.5002, 0.6263], ["Si", 0.6642, 0.8295, 0.6256], ["Si", 0.5001, 0.9974, 0.6261], ["Si", 0.666, 0.3299, 0.6262], ["Si", 0.8318, 0.6687, 0.6249], ["Si", 0.831, 0.162, 0.6234], ["C", 0.1661, 0.6682, 0.6124], ["C", 0.3333, 0.0011, 0.6125], ["C", 0.1659, 0.169, 0.6102], ["C", 0.3335, 0.5001, 0.6113], ["C", 0.4976, 0.8304, 0.612], ["C", 0.5013, 0.3333, 0.6118], ["C", 0.6653, 0.6659, 0.6108], ["C", 0.8315, 0.9961, 0.6102], ["C", 0.6647, 0.1649, 0.611], ["C", 0.8298, 0.4989, 0.6112], ["C", 0.0015, 0.8345, 0.6119], ["C", 0.9981, 0.3334, 0.611], ["Si", 0.1669, 0.6675, 0.5686], ["Si", 0.333, 0.9998, 0.5686], ["Si", 0.1667, 0.1673, 0.5675], ["Si", 0.3335, 0.5003, 0.5681], ["Si", 0.4993, 0.8325, 0.5683], ["Si", 0.5005, 0.3334, 0.5682], ["Si", 0.6662, 0.6666, 0.5678], ["Si", 0.8328, 0.9988, 0.5674], ["Si", 0.6658, 0.1664, 0.5677], ["Si", 0.8323, 0.4995, 0.5678], ["Si", 0.0007, 0.8335, 0.5683], ["Si", 1.0, 0.3336, 0.5677], ["C", 0.1667, 0.5, 0.5535], ["C", 0.3333, 0.8333, 0.5535], ["C", 0.1667, 1.0, 0.5535], ["C", 0.3333, 0.3333, 0.5535], ["C", 0.5, 0.6667, 0.5535], ["C", 0.5, 0.1667, 0.5535], ["C", 0.6667, 0.5, 0.5535], ["C", 0.8333, 0.8333, 0.5535], ["C", 0.6667, 1.0, 0.5535], ["C", 0.8333, 0.3333, 0.5535], ["C", 0.0, 0.6667, 0.5535], ["C", 0.0, 0.1667, 0.5535], ["Si", 0.1667, 0.5, 0.5103], ["Si", 0.3333, 0.8333, 0.5103], ["Si", 0.1667, 1.0, 0.5103], ["Si", 0.3333, 0.3333, 0.5103], ["Si", 0.5, 0.6667, 0.5103], ["Si", 0.5, 0.1667, 0.5103], ["Si", 0.6667, 0.5, 0.5103], ["Si", 0.8333, 0.8333, 0.5103], ["Si", 0.6667, 1.0, 0.5103], ["Si", 0.8333, 0.3333, 0.5103], ["Si", 0.0, 0.6667, 0.5103], ["Si", 0.0, 0.1667, 0.5103], ["C", 0.1667, 0.6667, 0.4959], ["C", 0.3333, 0.0, 0.4959], ["C", 0.1667, 0.1667, 0.4959], ["C", 0.3333, 0.5, 0.4959], ["C", 0.5, 0.8333, 0.4959], ["C", 0.5, 0.3333, 0.4959], ["C", 0.6667, 0.6667, 0.4959], ["C", 0.8333, 0.0, 0.4959], ["C", 0.6667, 0.1667, 0.4959], ["C", 0.8333, 0.5, 0.4959], ["C", 0.0, 0.8333, 0.4959], ["C", 0.0, 0.3333, 0.4959], ["Si", 0.1667, 0.6667, 0.4528], ["Si", 0.3333, 0.0, 0.4528], ["Si", 0.1667, 0.1667, 0.4528], ["Si", 0.3333, 0.5, 0.4528], ["Si", 0.5, 0.8333, 0.4528], ["Si", 0.5, 0.3333, 0.4528], ["Si", 0.6667, 0.6667, 0.4528], ["Si", 0.8333, 0.0, 0.4528], ["Si", 0.6667, 0.1667, 0.4528], ["Si", 0.8333, 0.5, 0.4528], ["Si", 0.0, 0.8333, 0.4528], ["Si", 0.0, 0.3333, 0.4528], ["C", 1.0, 0.5, 0.4386], ["C", 0.1667, 0.8333, 0.4386], ["C", 0.0, 0.0, 0.4386], ["C", 0.1667, 0.3333, 0.4386], ["C", 0.3333, 0.6667, 0.4386], ["C", 0.3333, 0.1667, 0.4386], ["C", 0.5, 0.5, 0.4386], ["C", 0.6667, 0.8333, 0.4386], ["C", 0.5, 1.0, 0.4386], ["C", 0.6667, 0.3333, 0.4386], ["C", 0.8333, 0.6667, 0.4386], ["C", 0.8333, 0.1667, 0.4386], ["Si", 1.0, 0.5, 0.3954], ["Si", 0.1667, 0.8333, 0.3954], ["Si", 0.0, 0.0, 0.3954], ["Si", 0.1667, 0.3333, 0.3954], ["Si", 0.3333, 0.6667, 0.3954], ["Si", 0.3333, 0.1667, 0.3954], ["Si", 0.5, 0.5, 0.3954], ["Si", 0.6667, 0.8333, 0.3954], ["Si", 0.5, 1.0, 0.3954], ["Si", 0.6667, 0.3333, 0.3954], ["Si", 0.8333, 0.6667, 0.3954], ["Si", 0.8333, 0.1667, 0.3954], ["C", 0.1667, 0.6667, 0.381], ["C", 0.3333, 0.0, 0.381], ["C", 0.1667, 0.1667, 0.381], ["C", 0.3333, 0.5, 0.381], ["C", 0.5, 0.8333, 0.381], ["C", 0.5, 0.3333, 0.381], ["C", 0.6667, 0.6667, 0.381], ["C", 0.8333, 0.0, 0.381], ["C", 0.6667, 0.1667, 0.381], ["C", 0.8333, 0.5, 0.381], ["C", 0.0, 0.8333, 0.381], ["C", 0.0, 0.3333, 0.381], ["H", 0.1667, 0.6667, 0.3566], ["H", 0.3333, 0.0, 0.3566], ["H", 0.1667, 0.1667, 0.3566], ["H", 0.3333, 0.5, 0.3566], ["H", 0.5, 0.8333, 0.3566], ["H", 0.5, 0.3333, 0.3566], ["H", 0.6667, 0.6667, 0.3566], ["H", 0.8333, 0.0, 0.3566], ["H", 0.6667, 0.1667, 0.3566], ["H", 0.8333, 0.5, 0.3566], ["H", 0.0, 0.8333, 0.3566], ["H", 0.0, 0.3333, 0.3566], ["Si", 0.9962, 0.5033, 0.0015], ["Si", 0.1654, 0.8376, 0.0005], ["Si", 0.0026, 0.0019, 0.9997], ["Si", 0.1689, 0.3366, 0.9968], ["Si", 0.3316, 0.6679, 0.0007], ["Si", 0.3343, 0.1665, 0.9982], ["Si", 0.5039, 0.5033, 0.9985], ["Si", 0.6658, 0.8341, 0.001], ["Si", 0.4963, 0.9967, 0.0009], ["Si", 0.6613, 0.3294, 0.9989], ["Si", 0.8335, 0.6709, 0.0013], ["Si", 0.834, 0.1737, 0.9993], ["C", 0.1658, 0.6697, 0.0144], ["C", 0.3324, 0.0011, 0.0146], ["C", 0.1686, 0.1699, 0.0127], ["C", 0.3344, 0.5014, 0.0127], ["C", 0.4988, 0.8326, 0.0148], ["C", 0.4984, 0.3339, 0.0132], ["C", 0.6662, 0.6689, 0.015], ["C", 0.8345, 0.0039, 0.013], ["C", 0.6646, 0.1657, 0.0141], ["C", 0.8274, 0.4985, 0.0142], ["C", 0.0007, 0.8363, 0.0151], ["C", 0.0024, 0.3372, 0.0134], ["Si", 0.1666, 0.6674, 0.0576], ["Si", 0.333, 0.0005, 0.0575], ["Si", 0.1674, 0.1677, 0.0566], ["Si", 0.3334, 0.4997, 0.0567], ["Si", 0.4998, 0.833, 0.0578], ["Si", 0.4997, 0.3334, 0.0568], ["Si", 0.6662, 0.6668, 0.0577], ["Si", 0.8338, 0.0009, 0.057], ["Si", 0.6664, 0.1667, 0.0573], ["Si", 0.8316, 0.4992, 0.0575], ["Si", 0.0004, 0.8342, 0.0578], ["Si", 0.0008, 0.3338, 0.057], ["C", 0.1667, 0.5, 0.0717], ["C", 0.3333, 0.8333, 0.0717], ["C", 0.1667, 1.0, 0.0717], ["C", 0.3333, 0.3333, 0.0717], ["C", 0.5, 0.6667, 0.0717], ["C", 0.5, 0.1667, 0.0717], ["C", 0.6667, 0.5, 0.0717], ["C", 0.8333, 0.8333, 0.0717], ["C", 0.6667, 1.0, 0.0717], ["C", 0.8333, 0.3333, 0.0717], ["C", 0.0, 0.6667, 0.0717], ["C", 0.0, 0.1667, 0.0717], ["Si", 0.1667, 0.5, 0.1149], ["Si", 0.3333, 0.8333, 0.1149], ["Si", 0.1667, 1.0, 0.1149], ["Si", 0.3333, 0.3333, 0.1149], ["Si", 0.5, 0.6667, 0.1149], ["Si", 0.5, 0.1667, 0.1149], ["Si", 0.6667, 0.5, 0.1149], ["Si", 0.8333, 0.8333, 0.1149], ["Si", 0.6667, 1.0, 0.1149], ["Si", 0.8333, 0.3333, 0.1149], ["Si", 0.0, 0.6667, 0.1149], ["Si", 0.0, 0.1667, 0.1149], ["C", 0.1667, 0.6667, 0.1293], ["C", 0.3333, 0.0, 0.1293], ["C", 0.1667, 0.1667, 0.1293], ["C", 0.3333, 0.5, 0.1293], ["C", 0.5, 0.8333, 0.1293], ["C", 0.5, 0.3333, 0.1293], ["C", 0.6667, 0.6667, 0.1293], ["C", 0.8333, 0.0, 0.1293], ["C", 0.6667, 0.1667, 0.1293], ["C", 0.8333, 0.5, 0.1293], ["C", 0.0, 0.8333, 0.1293], ["C", 0.0, 0.3333, 0.1293], ["Si", 0.1667, 0.6667, 0.1723], ["Si", 0.3333, 0.0, 0.1723], ["Si", 0.1667, 0.1667, 0.1723], ["Si", 0.3333, 0.5, 0.1723], ["Si", 0.5, 0.8333, 0.1723], ["Si", 0.5, 0.3333, 0.1723], ["Si", 0.6667, 0.6667, 0.1723], ["Si", 0.8333, 0.0, 0.1723], ["Si", 0.6667, 0.1667, 0.1723], ["Si", 0.8333, 0.5, 0.1723], ["Si", 0.0, 0.8333, 0.1723], ["Si", 0.0, 0.3333, 0.1723], ["C", 1.0, 0.5, 0.1866], ["C", 0.1667, 0.8333, 0.1866], ["C", 0.0, 0.0, 0.1866], ["C", 0.1667, 0.3333, 0.1866], ["C", 0.3333, 0.6667, 0.1866], ["C", 0.3333, 0.1667, 0.1866], ["C", 0.5, 0.5, 0.1866], ["C", 0.6667, 0.8333, 0.1866], ["C", 0.5, 1.0, 0.1866], ["C", 0.6667, 0.3333, 0.1866], ["C", 0.8333, 0.6667, 0.1866], ["C", 0.8333, 0.1667, 0.1866], ["Si", 1.0, 0.5, 0.2298], ["Si", 0.1667, 0.8333, 0.2298], ["Si", 0.0, 0.0, 0.2298], ["Si", 0.1667, 0.3333, 0.2298], ["Si", 0.3333, 0.6667, 0.2298], ["Si", 0.3333, 0.1667, 0.2298], ["Si", 0.5, 0.5, 0.2298], ["Si", 0.6667, 0.8333, 0.2298], ["Si", 0.5, 1.0, 0.2298], ["Si", 0.6667, 0.3333, 0.2298], ["Si", 0.8333, 0.6667, 0.2298], ["Si", 0.8333, 0.1667, 0.2298], ["C", 0.1667, 0.6667, 0.2441], ["C", 0.3333, 0.0, 0.2441], ["C", 0.1667, 0.1667, 0.2441], ["C", 0.3333, 0.5, 0.2441], ["C", 0.5, 0.8333, 0.2441], ["C", 0.5, 0.3333, 0.2441], ["C", 0.6667, 0.6667, 0.2441], ["C", 0.8333, 0.0, 0.2441], ["C", 0.6667, 0.1667, 0.2441], ["C", 0.8333, 0.5, 0.2441], ["C", 0.0, 0.8333, 0.2441], ["C", 0.0, 0.3333, 0.2441], ["H", 0.1667, 0.6667, 0.2686], ["H", 0.3333, 0.0, 0.2686], ["H", 0.1667, 0.1667, 0.2686], ["H", 0.3333, 0.5, 0.2686], ["H", 0.5, 0.8333, 0.2686], ["H", 0.5, 0.3333, 0.2686], ["H", 0.6667, 0.6667, 0.2686], ["H", 0.8333, 0.0, 0.2686], ["H", 0.6667, 0.1667, 0.2686], ["H", 0.8333, 0.5, 0.2686], ["H", 0.0, 0.8333, 0.2686], ["H", 0.0, 0.3333, 0.2686], ["O", 0.3837, 0.9458, 0.7233], ["Hf", 0.0526, 0.6829, 0.8063], ["Hf", 0.9018, 0.705, 0.877], ["O", 0.6495, 0.3062, 0.9611], ["O", 0.8753, 0.1694, 0.8957], ["O", 0.6657, 0.8252, 0.6635], ["Y", 0.1653, 0.1892, 0.6975], ["O", 0.334, 0.4412, 0.8882], ["O", 0.8373, 0.6865, 0.9647], ["Y", 0.8373, 0.3687, 0.9271], ["N", 0.4591, 0.6618, 0.8225], ["O", 0.1729, 0.8462, 0.6663], ["O", 0.9406, 0.8939, 0.72], ["O", 0.814, 0.8705, 0.7842], ["Y", 0.9462, 0.0381, 0.8667], ["O", 0.8381, 0.1888, 0.9618], ["O", 0.8954, 0.3911, 0.7176], ["Y", 0.1362, 0.4838, 0.6964], ["Y", 0.4113, 0.0853, 0.7661], ["O", 0.6338, 0.2456, 0.899], ["Hf", 0.8323, 0.5195, 0.6896], ["O", 0.9601, 0.1716, 0.7097], ["Hf", 0.1524, 0.6205, 0.8697], ["O", 0.7949, 0.2781, 0.8405], ["O", 0.2683, 0.4057, 0.7243], ["O", 0.4304, 0.3129, 0.8426], ["O", 0.314, 0.0456, 0.9049], ["O", 0.7108, 0.5965, 0.85], ["Hf", 0.4514, 0.854, 0.8269], ["Y", 0.8249, 0.7094, 0.7514], ["O", 0.0536, 0.8231, 0.7734], ["O", 0.4976, 0.0496, 0.8478], ["O", 0.4999, 0.9364, 0.7854], ["O", 0.0972, 0.5472, 0.7861], ["O", 0.9848, 0.5011, 0.6625], ["O", 0.1586, 0.8389, 0.9624], ["N", 0.0705, 0.4775, 0.9097], ["O", 0.326, 0.6777, 0.9626], ["O", 0.3227, 0.1814, 0.6625], ["O", 0.5058, 0.5018, 0.6631], ["Hf", 0.3446, 0.4515, 0.8399], ["Hf", 0.6884, 0.1226, 0.871], ["O", 0.4839, 0.981, 0.9633], ["Hf", 0.1491, 0.6636, 0.9357], ["O", 0.1102, 0.135, 0.9034], ["Hf", 0.4876, 0.1292, 0.9328], ["Y", 0.4558, 0.1333, 0.6919], ["O", 0.9624, 0.5783, 0.8476], ["O", 0.0068, 0.0002, 0.962], ["O", 0.3209, 0.7329, 0.9025], ["Y", 0.3131, 0.57, 0.7662], ["N", 0.0846, 0.7552, 0.9023], ["Hf", 0.8361, 0.9505, 0.6914], ["Hf", 0.6895, 0.6372, 0.9325], ["N", 0.8901, 0.8578, 0.9051], ["Y", 0.4923, 0.4998, 0.7104], ["O", 0.1763, 0.3424, 0.9594], ["Hf", 0.1659, 0.3482, 0.9134], ["Hf", 0.7797, 0.1867, 0.7014], ["O", 0.9561, 0.6505, 0.7217], ["Y", 0.6679, 0.3904, 0.8307], ["Y", 0.006, 0.3338, 0.8111], ["Hf", 0.1082, 0.9467, 0.9255], ["O", 0.3237, 0.6547, 0.6647], ["O", 0.251, 0.6622, 0.7267], ["O", 0.5066, 0.9959, 0.6639], ["O", 0.5259, 0.516, 0.9615], ["O", 0.5343, 0.6778, 0.7385], ["O", 0.9982, 0.1271, 0.8203], ["O", 0.241, 0.3897, 0.7991], ["Y", 0.4617, 0.814, 0.7014], ["O", 0.6727, 0.3222, 0.6655], ["O", 0.2568, 0.0681, 0.8031], ["Y", 0.8366, 0.0161, 0.9345], ["O", 0.2863, 0.1184, 0.7266], ["O", 0.3417, 0.1519, 0.961], ["O", 0.6612, 0.8341, 0.9629], ["O", 0.8343, 0.2372, 0.7736], ["O", 0.165, 0.3408, 0.6624], ["Y", 0.3144, 0.0763, 0.8523], ["N", 0.6913, 0.9806, 0.7181], ["N", 0.9872, 0.871, 0.8394], ["O", 0.9893, 0.5176, 0.9644], ["O", 0.8194, 0.1415, 0.6602], ["O", 0.7743, 0.5414, 0.9084], ["O", 0.6833, 0.4873, 0.7259], ["O", 0.0065, 0.0174, 0.6618], ["O", 0.5976, 0.0001, 0.9131], ["O", 0.6217, 0.2061, 0.7288], ["Hf", 0.7624, 0.3689, 0.758], ["O", 0.1505, 0.4481, 0.8504], ["Y", 0.7159, 0.002, 0.7669], ["Y", 0.1494, 0.8491, 0.7155], ["Y", 0.6963, 0.7606, 0.8276], ["O", 0.8259, 0.5464, 0.7883], ["O", 0.5905, 0.7219, 0.9083], ["O", 0.8297, 0.6661, 0.6625], ["Hf", 0.0428, 0.982, 0.8005], ["Hf", 0.4897, 0.802, 0.9298], ["N", 0.2401, 0.7796, 0.8338], ["O", 0.5885, 0.282, 0.7854], ["O", 0.6901, 0.947, 0.8485]]}, "structure_after_r2scan": {"lattice_angstrom": [[9.228, 5.328, 0.0], [-9.228, 5.328, 0.0], [0.0, 0.0, 43.835]], "sites_fractional": [["Si", 0.9983, 0.4988, 0.624], ["Si", 0.1655, 0.8316, 0.6266], ["Si", 0.0, 0.9996, 0.6247], ["Si", 0.1639, 0.3345, 0.6255], ["Si", 0.3292, 0.6626, 0.6261], ["Si", 0.3288, 0.1648, 0.6247], ["Si", 0.4978, 0.4966, 0.6286], ["Si", 0.6622, 0.8279, 0.6251], ["Si", 0.4985, 0.9971, 0.6249], ["Si", 0.6656, 0.3302, 0.6255], ["Si", 0.8315, 0.6667, 0.6255], ["Si", 0.83, 0.1618, 0.6242], ["C", 0.1652, 0.6655, 0.611], ["C", 0.3316, 0.9985, 0.6113], ["C", 0.1642, 0.1673, 0.6108], ["C", 0.3332, 0.4985, 0.6119], ["C", 0.4968, 0.8299, 0.6113], ["C", 0.4989, 0.3316, 0.6121], ["C", 0.6635, 0.6625, 0.6117], ["C", 0.8308, 0.9958, 0.6108], ["C", 0.6649, 0.1646, 0.6108], ["C", 0.8308, 0.4989, 0.6112], ["C", 0.9992, 0.8322, 0.6114], ["C", 0.9966, 0.3309, 0.6108], ["Si", 0.1667, 0.6667, 0.568], ["Si", 0.3329, 0.9995, 0.5681], ["Si", 0.1662, 0.167, 0.5678], ["Si", 0.3338, 0.4998, 0.5685], ["Si", 0.4991, 0.8323, 0.568], ["Si", 0.5, 0.3334, 0.5684], ["Si", 0.6656, 0.6653, 0.5683], ["Si", 0.8328, 0.9989, 0.5677], ["Si", 0.6661, 0.1665, 0.5677], ["Si", 0.8325, 0.4998, 0.5678], ["Si", 0.9998, 0.833, 0.5681], ["Si", 0.9996, 0.3329, 0.5677], ["C", 0.1667, 0.5, 0.5535], ["C", 0.3333, 0.8333, 0.5535], ["C", 0.1667, 1.0, 0.5535], ["C", 0.3333, 0.3333, 0.5535], ["C", 0.5, 0.6667, 0.5535], ["C", 0.5, 0.1667, 0.5535], ["C", 0.6667, 0.5, 0.5535], ["C", 0.8333, 0.8333, 0.5535], ["C", 0.6667, 1.0, 0.5535], ["C", 0.8333, 0.3333, 0.5535], ["C", 0.0, 0.6667, 0.5535], ["C", 0.0, 0.1667, 0.5535], ["Si", 0.1667, 0.5, 0.5103], ["Si", 0.3333, 0.8333, 0.5103], ["Si", 0.1667, 1.0, 0.5103], ["Si", 0.3333, 0.3333, 0.5103], ["Si", 0.5, 0.6667, 0.5103], ["Si", 0.5, 0.1667, 0.5103], ["Si", 0.6667, 0.5, 0.5103], ["Si", 0.8333, 0.8333, 0.5103], ["Si", 0.6667, 1.0, 0.5103], ["Si", 0.8333, 0.3333, 0.5103], ["Si", 0.0, 0.6667, 0.5103], ["Si", 0.0, 0.1667, 0.5103], ["C", 0.1667, 0.6667, 0.4959], ["C", 0.3333, 0.0, 0.4959], ["C", 0.1667, 0.1667, 0.4959], ["C", 0.3333, 0.5, 0.4959], ["C", 0.5, 0.8333, 0.4959], ["C", 0.5, 0.3333, 0.4959], ["C", 0.6667, 0.6667, 0.4959], ["C", 0.8333, 0.0, 0.4959], ["C", 0.6667, 0.1667, 0.4959], ["C", 0.8333, 0.5, 0.4959], ["C", 0.0, 0.8333, 0.4959], ["C", 0.0, 0.3333, 0.4959], ["Si", 0.1667, 0.6667, 0.4528], ["Si", 0.3333, 0.0, 0.4528], ["Si", 0.1667, 0.1667, 0.4528], ["Si", 0.3333, 0.5, 0.4528], ["Si", 0.5, 0.8333, 0.4528], ["Si", 0.5, 0.3333, 0.4528], ["Si", 0.6667, 0.6667, 0.4528], ["Si", 0.8333, 0.0, 0.4528], ["Si", 0.6667, 0.1667, 0.4528], ["Si", 0.8333, 0.5, 0.4528], ["Si", 0.0, 0.8333, 0.4528], ["Si", 0.0, 0.3333, 0.4528], ["C", 1.0, 0.5, 0.4386], ["C", 0.1667, 0.8333, 0.4386], ["C", 0.0, 0.0, 0.4386], ["C", 0.1667, 0.3333, 0.4386], ["C", 0.3333, 0.6667, 0.4386], ["C", 0.3333, 0.1667, 0.4386], ["C", 0.5, 0.5, 0.4386], ["C", 0.6667, 0.8333, 0.4386], ["C", 0.5, 1.0, 0.4386], ["C", 0.6667, 0.3333, 0.4386], ["C", 0.8333, 0.6667, 0.4386], ["C", 0.8333, 0.1667, 0.4386], ["Si", 1.0, 0.5, 0.3954], ["Si", 0.1667, 0.8333, 0.3954], ["Si", 0.0, 0.0, 0.3954], ["Si", 0.1667, 0.3333, 0.3954], ["Si", 0.3333, 0.6667, 0.3954], ["Si", 0.3333, 0.1667, 0.3954], ["Si", 0.5, 0.5, 0.3954], ["Si", 0.6667, 0.8333, 0.3954], ["Si", 0.5, 1.0, 0.3954], ["Si", 0.6667, 0.3333, 0.3954], ["Si", 0.8333, 0.6667, 0.3954], ["Si", 0.8333, 0.1667, 0.3954], ["C", 0.1667, 0.6667, 0.381], ["C", 0.3333, 0.0, 0.381], ["C", 0.1667, 0.1667, 0.381], ["C", 0.3333, 0.5, 0.381], ["C", 0.5, 0.8333, 0.381], ["C", 0.5, 0.3333, 0.381], ["C", 0.6667, 0.6667, 0.381], ["C", 0.8333, 0.0, 0.381], ["C", 0.6667, 0.1667, 0.381], ["C", 0.8333, 0.5, 0.381], ["C", 0.0, 0.8333, 0.381], ["C", 0.0, 0.3333, 0.381], ["H", 0.1667, 0.6667, 0.3566], ["H", 0.3333, 0.0, 0.3566], ["H", 0.1667, 0.1667, 0.3566], ["H", 0.3333, 0.5, 0.3566], ["H", 0.5, 0.8333, 0.3566], ["H", 0.5, 0.3333, 0.3566], ["H", 0.6667, 0.6667, 0.3566], ["H", 0.8333, 0.0, 0.3566], ["H", 0.6667, 0.1667, 0.3566], ["H", 0.8333, 0.5, 0.3566], ["H", 0.0, 0.8333, 0.3566], ["H", 0.0, 0.3333, 0.3566], ["Si", 0.9976, 0.5016, 0.0013], ["Si", 0.1662, 0.8352, 0.0005], ["Si", 0.0029, 0.9982, 0.0002], ["Si", 0.1671, 0.3335, 0.997], ["Si", 0.3338, 0.6669, 0.0], ["Si", 0.3331, 0.1675, 0.9998], ["Si", 0.505, 0.5014, 0.9986], ["Si", 0.6664, 0.8309, 0.0001], ["Si", 0.4985, 0.9984, 0.9997], ["Si", 0.6625, 0.3304, 0.9993], ["Si", 0.835, 0.6688, 0.0011], ["Si", 0.8341, 0.1718, 0.9994], ["C", 0.1675, 0.6681, 0.0141], ["C", 0.3335, 0.0003, 0.0142], ["C", 0.1669, 0.1681, 0.0134], ["C", 0.3345, 0.4997, 0.0123], ["C", 0.5004, 0.8332, 0.0138], ["C", 0.4992, 0.3334, 0.014], ["C", 0.6675, 0.6676, 0.0149], ["C", 0.8342, 0.0015, 0.0127], ["C", 0.6653, 0.1655, 0.0139], ["C", 0.8295, 0.4979, 0.0144], ["C", 0.0016, 0.8337, 0.0154], ["C", 0.0021, 0.3354, 0.0136], ["Si", 0.1669, 0.667, 0.0574], ["Si", 0.3333, 0.0001, 0.0573], ["Si", 0.1669, 0.1674, 0.0569], ["Si", 0.3333, 0.4994, 0.0565], ["Si", 0.5001, 0.8333, 0.0573], ["Si", 0.4999, 0.3335, 0.0571], ["Si", 0.6665, 0.6666, 0.0575], ["Si", 0.8335, 0.0002, 0.0568], ["Si", 0.6662, 0.1664, 0.0571], ["Si", 0.8319, 0.499, 0.0574], ["Si", 0.0005, 0.8335, 0.0578], ["Si", 0.0007, 0.3335, 0.057], ["C", 0.1667, 0.5, 0.0717], ["C", 0.3333, 0.8333, 0.0717], ["C", 0.1667, 1.0, 0.0717], ["C", 0.3333, 0.3333, 0.0717], ["C", 0.5, 0.6667, 0.0717], ["C", 0.5, 0.1667, 0.0717], ["C", 0.6667, 0.5, 0.0717], ["C", 0.8333, 0.8333, 0.0717], ["C", 0.6667, 1.0, 0.0717], ["C", 0.8333, 0.3333, 0.0717], ["C", 0.0, 0.6667, 0.0717], ["C", 0.0, 0.1667, 0.0717], ["Si", 0.1667, 0.5, 0.1149], ["Si", 0.3333, 0.8333, 0.1149], ["Si", 0.1667, 1.0, 0.1149], ["Si", 0.3333, 0.3333, 0.1149], ["Si", 0.5, 0.6667, 0.1149], ["Si", 0.5, 0.1667, 0.1149], ["Si", 0.6667, 0.5, 0.1149], ["Si", 0.8333, 0.8333, 0.1149], ["Si", 0.6667, 1.0, 0.1149], ["Si", 0.8333, 0.3333, 0.1149], ["Si", 0.0, 0.6667, 0.1149], ["Si", 0.0, 0.1667, 0.1149], ["C", 0.1667, 0.6667, 0.1293], ["C", 0.3333, 0.0, 0.1293], ["C", 0.1667, 0.1667, 0.1293], ["C", 0.3333, 0.5, 0.1293], ["C", 0.5, 0.8333, 0.1293], ["C", 0.5, 0.3333, 0.1293], ["C", 0.6667, 0.6667, 0.1293], ["C", 0.8333, 0.0, 0.1293], ["C", 0.6667, 0.1667, 0.1293], ["C", 0.8333, 0.5, 0.1293], ["C", 0.0, 0.8333, 0.1293], ["C", 0.0, 0.3333, 0.1293], ["Si", 0.1667, 0.6667, 0.1723], ["Si", 0.3333, 0.0, 0.1723], ["Si", 0.1667, 0.1667, 0.1723], ["Si", 0.3333, 0.5, 0.1723], ["Si", 0.5, 0.8333, 0.1723], ["Si", 0.5, 0.3333, 0.1723], ["Si", 0.6667, 0.6667, 0.1723], ["Si", 0.8333, 0.0, 0.1723], ["Si", 0.6667, 0.1667, 0.1723], ["Si", 0.8333, 0.5, 0.1723], ["Si", 0.0, 0.8333, 0.1723], ["Si", 0.0, 0.3333, 0.1723], ["C", 1.0, 0.5, 0.1866], ["C", 0.1667, 0.8333, 0.1866], ["C", 0.0, 0.0, 0.1866], ["C", 0.1667, 0.3333, 0.1866], ["C", 0.3333, 0.6667, 0.1866], ["C", 0.3333, 0.1667, 0.1866], ["C", 0.5, 0.5, 0.1866], ["C", 0.6667, 0.8333, 0.1866], ["C", 0.5, 1.0, 0.1866], ["C", 0.6667, 0.3333, 0.1866], ["C", 0.8333, 0.6667, 0.1866], ["C", 0.8333, 0.1667, 0.1866], ["Si", 1.0, 0.5, 0.2298], ["Si", 0.1667, 0.8333, 0.2298], ["Si", 0.0, 0.0, 0.2298], ["Si", 0.1667, 0.3333, 0.2298], ["Si", 0.3333, 0.6667, 0.2298], ["Si", 0.3333, 0.1667, 0.2298], ["Si", 0.5, 0.5, 0.2298], ["Si", 0.6667, 0.8333, 0.2298], ["Si", 0.5, 1.0, 0.2298], ["Si", 0.6667, 0.3333, 0.2298], ["Si", 0.8333, 0.6667, 0.2298], ["Si", 0.8333, 0.1667, 0.2298], ["C", 0.1667, 0.6667, 0.2441], ["C", 0.3333, 0.0, 0.2441], ["C", 0.1667, 0.1667, 0.2441], ["C", 0.3333, 0.5, 0.2441], ["C", 0.5, 0.8333, 0.2441], ["C", 0.5, 0.3333, 0.2441], ["C", 0.6667, 0.6667, 0.2441], ["C", 0.8333, 0.0, 0.2441], ["C", 0.6667, 0.1667, 0.2441], ["C", 0.8333, 0.5, 0.2441], ["C", 0.0, 0.8333, 0.2441], ["C", 0.0, 0.3333, 0.2441], ["H", 0.1667, 0.6667, 0.2686], ["H", 0.3333, 0.0, 0.2686], ["H", 0.1667, 0.1667, 0.2686], ["H", 0.3333, 0.5, 0.2686], ["H", 0.5, 0.8333, 0.2686], ["H", 0.5, 0.3333, 0.2686], ["H", 0.6667, 0.6667, 0.2686], ["H", 0.8333, 0.0, 0.2686], ["H", 0.6667, 0.1667, 0.2686], ["H", 0.8333, 0.5, 0.2686], ["H", 0.0, 0.8333, 0.2686], ["H", 0.0, 0.3333, 0.2686], ["O", 0.3604, 0.9475, 0.7203], ["Hf", 0.0609, 0.6679, 0.8052], ["Hf", 0.9024, 0.6859, 0.8763], ["O", 0.6502, 0.3127, 0.9615], ["O", 0.899, 0.1825, 0.8964], ["O", 0.6591, 0.8218, 0.6626], ["Y", 0.1743, 0.1988, 0.6954], ["O", 0.3066, 0.3914, 0.8873], ["O", 0.8417, 0.6791, 0.9644], ["Y", 0.8402, 0.3593, 0.928], ["N", 0.458, 0.6466, 0.8232], ["O", 0.1667, 0.8328, 0.6636], ["O", 0.9194, 0.8427, 0.7205], ["O", 0.8163, 0.8531, 0.7861], ["Y", 0.9402, 0.017, 0.8672], ["O", 0.8363, 0.1836, 0.9619], ["O", 0.9049, 0.3717, 0.7168], ["Y", 0.1537, 0.5043, 0.6981], ["Y", 0.4111, 0.075, 0.7648], ["O", 0.6325, 0.213, 0.9022], ["Hf", 0.8422, 0.51, 0.6883], ["O", 0.9592, 0.1233, 0.7124], ["Hf", 0.1584, 0.612, 0.8696], ["O", 0.8005, 0.2617, 0.8408], ["O", 0.2615, 0.4006, 0.724], ["O", 0.4317, 0.2902, 0.8425], ["O", 0.3075, 0.0389, 0.9059], ["O", 0.7154, 0.5747, 0.8476], ["Hf", 0.457, 0.8447, 0.8272], ["Y", 0.8091, 0.6769, 0.7548], ["O", 0.0488, 0.8054, 0.7741], ["O", 0.5069, 0.04, 0.8489], ["O", 0.4991, 0.9207, 0.7853], ["O", 0.1134, 0.5367, 0.7857], ["O", 0.993, 0.4983, 0.6616], ["O", 0.1617, 0.8339, 0.9623], ["N", 0.075, 0.475, 0.9093], ["O", 0.3339, 0.6783, 0.9619], ["O", 0.3187, 0.1644, 0.6622], ["O", 0.4976, 0.489, 0.666], ["Hf", 0.346, 0.4314, 0.8405], ["Hf", 0.6958, 0.1082, 0.8723], ["O", 0.4912, 0.994, 0.9614], ["Hf", 0.1569, 0.6588, 0.9357], ["O", 0.0867, 0.1044, 0.907], ["Hf", 0.4757, 0.139, 0.9355], ["Y", 0.4748, 0.1484, 0.6914], ["O", 0.9721, 0.5687, 0.8467], ["O", 0.006, 0.9882, 0.9629], ["O", 0.3278, 0.7308, 0.9014], ["Y", 0.3333, 0.5584, 0.7688], ["N", 0.0862, 0.7461, 0.902], ["Hf", 0.8302, 0.9133, 0.6919], ["Hf", 0.6951, 0.6219, 0.9315], ["N", 0.8714, 0.8273, 0.905], ["Y", 0.4858, 0.4561, 0.7153], ["O", 0.1644, 0.3305, 0.9594], ["Hf", 0.1426, 0.3226, 0.9133], ["Hf", 0.7982, 0.1639, 0.7048], ["O", 0.9894, 0.6319, 0.7189], ["Y", 0.6644, 0.363, 0.8302], ["Y", 0.0126, 0.3202, 0.8113], ["Hf", 0.0983, 0.9275, 0.926], ["O", 0.3216, 0.6586, 0.6636], ["O", 0.3061, 0.6679, 0.7283], ["O", 0.5028, 0.9984, 0.6624], ["O", 0.5288, 0.5113, 0.9619], ["O", 0.5647, 0.6151, 0.7509], ["O", 0.0043, 0.1146, 0.8216], ["O", 0.2473, 0.3689, 0.8001], ["Y", 0.463, 0.8258, 0.6975], ["O", 0.6729, 0.3283, 0.6641], ["O", 0.2579, 0.0504, 0.8024], ["Y", 0.844, 0.0136, 0.9352], ["O", 0.3437, 0.1873, 0.7257], ["O", 0.3369, 0.1609, 0.9625], ["O", 0.6625, 0.8249, 0.9618], ["O", 0.8456, 0.2172, 0.7721], ["O", 0.1572, 0.3412, 0.6628], ["Y", 0.3108, 0.0475, 0.8525], ["N", 0.6872, 0.9452, 0.7193], ["N", 0.9926, 0.8601, 0.841], ["O", 0.9942, 0.5135, 0.9641], ["O", 0.8209, 0.1468, 0.6614], ["O", 0.7728, 0.5189, 0.9075], ["O", 0.7004, 0.4644, 0.7252], ["O", 0.0033, 0.0052, 0.6626], ["O", 0.6409, 0.9597, 0.9088], ["O", 0.6321, 0.1764, 0.729], ["Hf", 0.7709, 0.3477, 0.7572], ["O", 0.1585, 0.4456, 0.8489], ["Y", 0.7167, 0.9805, 0.7684], ["Y", 0.1294, 0.8459, 0.7102], ["Y", 0.6929, 0.7404, 0.8286], ["O", 0.8359, 0.5216, 0.7876], ["O", 0.5598, 0.6592, 0.9065], ["O", 0.8323, 0.6638, 0.6636], ["Hf", 0.043, 0.9657, 0.8017], ["Hf", 0.4985, 0.7756, 0.927], ["N", 0.2474, 0.7777, 0.8338], ["O", 0.5954, 0.2623, 0.7844], ["O", 0.6982, 0.9365, 0.8472]]}, "definitions": "The barrier for holes is the channel's valence edge less the insulator's, and that for electrons is the insulator's conduction edge less the channel's. By our own rule, the glass's valence edge passes over one filled level for every 20 anions, which in oxides usually puts it 0.2 to 0.7 eV under the highest, and with nitrogen can put it further. Its conduction edge passes over up to as many empty levels that are spread over fewer than ten atoms.", "run_times": ["r²SCAN and HSE06 on the channel's crystal (8 atoms): 8 s on 16 vCPUs (Intel Xeon).", "melt, quench and vibrations of the glass with PET-MAD, 6 runs (96 atoms): 2,187 to 2,296 s each on 4 vCPUs (AMD EPYC).", "r²SCAN relaxation of the glass in the DFT code, 6 runs (96 atoms): 299 to 790 s each on 16 vCPUs (AMD EPYC).", "levels of the glass in the DFT code, once with HSE06 and twice with dielectric-dependent PBE0, 6 runs (96 atoms): 404 to 632 s each on 16 vCPUs (AMD EPYC, Intel Xeon).", "melt and quench of the insulator on the channel with PET-MAD, 10 runs (270 atoms): 1,047 to 4,029 s each on 16 vCPUs (AMD EPYC).", "r²SCAN relaxation of the stack in the DFT code, 10 runs (366 atoms): 228 to 447 s each on 16 vCPUs (AMD EPYC, Intel Xeon)."]}